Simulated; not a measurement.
{"formula": "C10H7N3O5Zn", "space_group": "Cc", "property": "orbital make-up of the electronic states", "method": {"name": "r²SCAN+rVV10, with Löwdin's projections of the states", "program": "our DFT code", "known_error": "In our tests on 61 crystals, our DFT code and VASP agreed within 0.05 eV on a centre and 1 point on a share nine times in ten, but another choice of orbitals often changes a share by 10 to 60% of itself, and typically moves a centre by 0.1 eV, or by 0.3 for an early metal's d and 0.7 for a metal's p."}, "notes": ["Our DFT code projects the states on free atoms' orbitals, made orthogonal by Löwdin's method, and our own script averages over energy, so counts and shares are approximate.", "A shell's centre is the mean energy of the middle 80% of its filled states, over all its element's atoms, and its marks are the means around their 10% and 90% points. Its count includes its share of the bonds, so a formally empty shell has one too.", "In our tests against measurement (in arXiv:1505.05245 and arXiv:2007.11150), r²SCAN put the d states of Zn and Cd 1.6 to 3.2 eV too high.", "Energies are from the valence-band top, and states are counted down to −12 eV, or −17 for Zn 3d. A shell may have gaps between its marks, so its centre is a mean and needn't be a level. Weight in a distant band can pull a mark far out, and the centre too.", "The shares of the highest filled and the lowest empty state are means over any states that are degenerate with them. Those within 0.3 eV can differ, since a flatter band nearby can outweigh that state.", "The rest of the states lies in shells that aren't named, such as most elements' outer s, or in no orbital, as between the atoms. Most metals' empty p shells aren't projected on, so their neighbours' counts and shares take in part of that weight.", "The remaining notes are on the crystal's structure and ground state.", "The gap in r²SCAN+rVV10 is typically 20 to 30% too narrow, by our tests."], "caution": "Some of these results are doubtful; see the notes after them.", "structure": {"cell": {"a": 11.214, "b": 10.023, "c": 9.801, "beta": 117.21}, "sites": [["Zn", "4a", 0.0009, 0.065, -0.005], ["C", "4a", 0.0129, 0.2589, 0.1872], ["C", "4a", 0.0419, 0.3797, 0.5621], ["C", "4a", 0.0759, 0.3362, 0.4498], ["C", "4a", 0.1489, 0.369, 0.853], ["C", "4a", 0.1707, 0.0563, 0.8377], ["C", "4a", 0.2708, 0.436, 0.7474], ["C", "4a", 0.3129, 0.0906, 0.8745], ["C", "4a", 0.345, 0.136, 0.7612], ["C", "4a", 0.4117, 0.0854, 0.0271], ["C", "4a", 0.4763, 0.1744, 0.7995], ["O", "4a", 0.0816, 0.0518, 0.7015], ["O", "4a", 0.13, 0.2621, 0.2047], ["O", "4a", 0.1521, 0.0387, 0.9553], ["O", "4a", 0.3988, 0.2975, 0.2885], ["O", "4a", 0.4186, 0.3069, 0.5806], ["N", "4a", 0.1467, 0.3922, 0.7143], ["N", "4a", 0.268, 0.3967, 0.9641], ["N", "4a", 0.3441, 0.4399, 0.896], ["H", "4a", 0.064, 0.33, 0.8644], ["H", "4a", 0.1778, 0.3077, 0.4778], ["H", "4a", 0.2673, 0.1412, 0.6437], ["H", "4a", 0.301, 0.4652, 0.6621], ["H", "4a", 0.3105, 0.2758, 0.2794], ["H", "4a", 0.3791, 0.3308, 0.1868], ["H", "4a", 0.3853, 0.0547, 0.1154]], "relaxed_in": "r²SCAN+rVV10", "starting_structure": "a measured one from the Crystallography Open Database"}, "values": {"filled_shells": {"Zn 3d": {"electrons_per_atom": 9.9, "centre_eV": -4.02, "lower_mark_eV": -5.4, "upper_mark_eV": -2.2}, "C 2p": {"electrons_per_atom": 2.6, "centre_eV": -4.9, "lower_mark_eV": -9.9, "upper_mark_eV": -0.7}, "O 2p": {"electrons_per_atom": 4.8, "centre_eV": -2.98, "lower_mark_eV": -7.1, "upper_mark_eV": -0.3}, "N 2p": {"electrons_per_atom": 3.4, "centre_eV": -4.84, "lower_mark_eV": -10.6, "upper_mark_eV": -1.1}, "H 1s": {"electrons_per_atom": 0.6, "centre_eV": -6.22, "lower_mark_eV": -10.0, "upper_mark_eV": -3.3}}, "shares_within_0.3_eV_of_the_valence_band_top_percent": {"O 2p": 64, "C 2p": 27, "N 2p": 4, "Zn 3d": 3, "the rest": 2}, "shares_within_0.3_eV_of_the_conduction_band_bottom_percent": {"C 2p": 78, "O 2p": 15, "N 2p": 2, "H 1s": 1, "the rest": 5}, "shares_of_the_highest_filled_state_percent": {"O 2p": 70, "C 2p": 23, "Zn 3d": 3, "N 2p": 3, "the rest": 2}, "shares_of_the_lowest_empty_state_percent": {"C 2p": 78, "O 2p": 15, "N 2p": 2, "H 1s": 1, "the rest": 5}}, "ground_state": {"method": "r²SCAN+rVV10", "program": "our DFT code", "energy_above_hull_meV_per_atom": 206, "magnetic_order": "none"}, "notes_on_the_results": {"notes": ["What a shell has below the lowest energy that is counted, as in the 2s bands of N, O and F, is left out, so its count can be short. That limit may run through a band here, so the marks and centres of N 2p may depend on it."]}, "run_times": {"this_property": ["Our DFT code, r²SCAN+rVV10 single point with density of states (52 atoms, 48 k-points, 448-point k-mesh for the density of states): 2.6 min on 16 vCPUs (AMD EPYC)."]}}